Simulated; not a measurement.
{"material": "amorphous Ni₆₀Nb₃₁Mo₉", "nominal_atomic_percent": {"Mo": 9.0, "Nb": 31.0, "Ni": 60.0}, "how_its_cells_were_made": "The learned potential PET-MAD-S 1.6 cooled 6 melts of about 100 atoms (starting temperature 1800 to 2300 K) at 14 to 18 K/ps, with its pressure corrected to DFT's, to 45% of their starting temperature, and then to 300 K in a few ps. VASP, in r²SCAN at one k-point, without spin, then relaxed each glass's atoms and volume at 0 K. So fast a quench leaves more disorder than a real glass has, and the composition may really crystallise or unmix.", "cell": "Number 3 of 6. One cell's values scatter about the glass's.", "atoms_in_the_cell": {"Mo": 9, "Nb": 30, "Ni": 59}, "structure": {"method": "A learned potential's quench, relaxed in r²SCAN by VASP.", "cubic_cell_side_angstrom": 10.924, "positions_angstrom": {"Mo": [[10.06, 5.73, 4.79], [5.23, 9.47, 10.43], [8.03, 4.37, 5.56], [8.59, 7.55, 1.0], [9.18, 6.69, 7.3], [0.84, 7.17, 5.98], [6.06, 7.37, 1.01], [9.66, 8.74, 5.86], [10.36, 4.47, 7.46]], "Nb": [[0.67, 1.09, 4.5], [0.46, 2.11, 8.05], [0.63, 3.75, 3.09], [3.4, 6.39, 1.27], [5.55, 5.26, 4.79], [0.64, 7.92, 1.31], [7.14, 7.44, 9.27], [7.92, 4.87, 0.55], [6.87, 3.0, 2.95], [7.89, 0.12, 6.28], [4.59, 0.67, 8.5], [2.78, 9.76, 0.65], [3.76, 1.05, 5.34], [2.89, 3.17, 10.1], [4.67, 5.9, 7.87], [7.38, 4.43, 8.4], [2.09, 4.78, 7.6], [6.16, 2.68, 6.29], [9.45, 10.21, 1.35], [9.07, 0.54, 9.2], [10.13, 8.14, 3.46], [1.68, 1.42, 1.37], [7.03, 9.12, 3.76], [7.62, 6.06, 3.0], [5.15, 0.68, 2.18], [5.78, 2.99, 10.86], [3.19, 9.01, 6.27], [8.25, 1.88, 0.75], [2.54, 8.38, 3.53], [0.59, 9.31, 8.13]], "Ni": [[4.02, 1.07, 0.06], [7.85, 0.58, 2.89], [6.17, 0.86, 4.53], [7.94, 9.54, 10.33], [0.57, 4.03, 9.76], [2.84, 10.88, 3.25], [2.46, 5.67, 9.91], [4.09, 7.44, 9.94], [0.46, 10.15, 10.61], [4.77, 2.95, 3.96], [10.11, 5.77, 2.14], [3.87, 3.13, 1.56], [8.98, 9.26, 8.15], [5.39, 5.38, 10.32], [6.72, 6.31, 6.88], [10.25, 3.67, 0.87], [5.48, 10.39, 6.43], [1.34, 6.26, 3.22], [6.89, 9.85, 1.44], [9.17, 3.19, 9.51], [1.53, 4.86, 5.17], [10.83, 1.69, 10.59], [4.63, 9.1, 2.07], [6.97, 1.91, 8.64], [6.76, 10.26, 8.44], [0.68, 10.22, 2.58], [10.35, 3.2, 5.28], [4.91, 3.52, 8.5], [5.33, 7.81, 5.56], [1.77, 4.47, 1.1], [3.02, 2.3, 7.72], [3.31, 4.83, 3.4], [0.44, 6.56, 8.56], [9.09, 3.83, 3.11], [9.28, 5.76, 9.6], [10.32, 0.2, 6.65], [10.15, 1.56, 2.5], [3.07, 9.61, 8.84], [1.0, 9.71, 5.13], [0.2, 6.01, 0.02], [8.86, 2.33, 7.16], [6.48, 0.59, 10.54], [5.45, 4.98, 1.99], [2.64, 2.43, 3.5], [7.89, 7.13, 5.06], [10.01, 8.13, 9.95], [7.2, 8.65, 6.72], [1.73, 2.69, 5.87], [1.68, 7.99, 10.08], [2.04, 0.76, 9.53], [3.29, 6.4, 5.51], [9.58, 10.59, 4.15], [1.97, 0.26, 7.0], [4.67, 9.77, 4.3], [3.87, 3.89, 6.03], [4.83, 7.06, 3.29], [5.07, 8.55, 7.98], [2.65, 7.34, 7.94], [8.47, 1.94, 4.71]]}}, "density": {"method": "The volume that VASP's r²SCAN gave after the learned potential's quench.", "known_error": "Against 31 measured amorphous metals it was 3% high on average, and its root-mean-square error in a change was 9%.", "g_per_cm3": 9.06}, "resistivity": {"method": "Calculated by the Kubo–Greenwood formula, in r²SCAN without spin, by our plane-wave PAW DFT code, at 500 eV on a shifted 3×3×3 mesh. The formula's delta function is broadened to a half-width of 0.1 eV at 1/e of its height. The conductivity is averaged over the axes. The structure is VASP's relaxed one, with no thermal motion, so the temperature enters only by the Fermi function. Spin–orbit coupling, localisation beyond the cell, and a real sample's impurities, voids and surfaces are left out.", "known_error": "It narrowly missed our bar on 93 measured amorphous metals with under 40% of Mn, Fe and Co. It was about 10% low on average, and the root-mean-square error of the logarithm was 26% (32% among films), against 53% for one constant. By a split made afterwards, the 71 that are based on transition metals give 21% against 28%, with 83% of clearly different pairs in the right order, where our bar is 85%. All ten that measure over 300 µΩ cm came out at 0.4 to 0.7 of that. Only one of the 93 held nitrogen, and none was a boride or phosphide of an early transition metal.", "cautions": ["Some of these results are doubtful; see the notes after them."], "at_300_k_microohm_cm": 155.0, "at_other_broadenings_microohm_cm": {"0.05 eV": 168.0, "0.2 eV": 147.0, "0.4 eV": 137.0}, "notes_on_the_results": {"cautions": ["In this cell, the program found no broadening at which the conductivity is level at 300 K.", "Among the checked alloys that were calculated at 100 to 200 µΩ cm, one constant did as well as this method (22%), so a small difference from another such alloy may not be real."]}}, "density_of_states": {"method": "Our sums over the same levels, in r²SCAN without spin, by our plane-wave PAW DFT code, each broadened by exp(−x²/s²) with s = 0.15 eV, and counting both spins.", "known_error": "It wasn't checked against measurements. A measured Sommerfeld coefficient is larger than the bare one, by the electrons' coupling to vibrations and spins.", "at_the_fermi_level_per_ev_and_atom": 0.83}, "run_times": ["r²SCAN ground state and Kubo–Greenwood sums in our DFT code (98 atoms): 280 s on 16 vCPUs (AMD EPYC)."]}